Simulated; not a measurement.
{"formula": "Ba2YCo2F11", "space_group": "P3_2", "property": "relaxed structure and formation energy", "method": {"name": "r²SCAN+U (U = 2.3 eV on Co)", "program": "dft", "known_error": "On oxides and halides with a U in our tests, it missed measured formation enthalpies by 0.03 eV per atom and volumes by 1% on average. Its competing phases and elements may have used any of our builds. Put on one zero, their energies agreed within 0.13 meV per atom in nine of ten, but about one magnetic run in fifty ended in another state."}, "notes": ["The hull is built from a list of measured and predicted phases of these elements, in the same method. Most of those were relaxed by a learned potential and then loosely by DFT, which in a few left the potential's cell as it was.", "The energies of the metals with a U, and of O₂, F₂ and Cl₂, each have a shift that is fitted to measured formation enthalpies.", "In our tests on fluorides of Cr and Co, the method favoured the metal's higher valence by about 0.2 eV per metal atom, which bears on the energy above the hull.", "A label such as Ba1 counts that element's sites, in the structure's order.", "The formation energy is relative to bcc Ba, hcp Y (ferromagnetic in r²SCAN, unlike the real metal; the moments lower that metal by about 40 meV per Y atom), Co's fitted energy and F₂'s fitted energy.", "In our tests on five chlorides and bromides, the gap in r²SCAN with a U was up to 1.5 eV too narrow. We have tested no fluoride, whose gap may be several eV too narrow.", "r²SCAN+U can choose the wrong magnetic order, or give one to a crystal that really has none."], "caution": "Some of these results are doubtful; see the notes after them.", "structure": {"cell": {"a": 7.786, "c": 13.29}, "sites": [["Ba", "3a", 0.0107, 0.1373, 0], ["Ba", "3a", 0.2164, 0.508, 0.5365], ["Y", "3a", 0.5596, 0.2173, 0.099], ["Co", "3a", 0.042, 0.7099, 0.0933], ["Co", "3a", 0.4193, 0.0537, 0.5888], ["F", "3a", -0.0193, 0.2482, 0.6982], ["F", "3a", -0.0005, 0.6442, 0.7288], ["F", "3a", 0.1022, 0.658, 0.2369], ["F", "3a", 0.157, 0.3091, 0.2058], ["F", "3a", 0.1436, 0.0655, 0.8202], ["F", "3a", 0.2555, 0.6596, 0.0529], ["F", "3a", 0.2898, 0.2154, 0.6239], ["F", "3a", 0.4027, 0.011, 0.2153], ["F", "3a", 0.5595, 0.496, 0.0704], ["F", "3a", 0.5049, 0.1132, 0.4369], ["F", "3a", 0.6213, 0.2935, 0.925]], "relaxed_in": "r²SCAN+U (U = 2.3 eV on Co)", "before_relaxation": {"source": "a calculated one from the Materials Project", "space_group": "P3_2", "cell": {"a": 7.923, "c": 13.61}, "sites": [["Ba", "3a", 0.0238, 0.1658, 0], ["Ba", "3a", 0.2197, 0.519, 0.509], ["Y", "3a", 0.5432, 0.2028, 0.0728], ["Co", "3a", 0.0326, 0.7059, 0.062], ["Co", "3a", 0.4487, 0.0706, 0.567], ["F", "3a", 0.0003, 0.251, 0.6688], ["F", "3a", 0.0103, 0.6406, 0.7049], ["F", "3a", 0.097, 0.6661, 0.2039], ["F", "3a", 0.1377, 0.3195, 0.1873], ["F", "3a", 0.1697, 0.0533, 0.7763], ["F", "3a", 0.2355, 0.6368, 0.0231], ["F", "3a", 0.3349, 0.2464, 0.591], ["F", "3a", 0.3729, 0.0237, 0.19], ["F", "3a", 0.5033, 0.4555, 0.044], ["F", "3a", 0.5188, 0.135, 0.4141], ["F", "3a", 0.6074, 0.2729, 0.9031]]}}, "values": {"formation_energy_eV_per_atom": -3.542, "energy_above_hull_meV_per_atom": 69, "band_gap_eV": 3.86, "gap_is_direct": false, "least_direct_gap_eV": 4.01, "density_g_per_cm3": 4.93, "volume_Å3_per_atom": 14.54, "magnetic_order": "ferrimagnetic", "kind_of_order_is_decided_in_this_method": true, "net_moment_μB_per_formula_unit": 0.0, "dimensions_of_bonding": 3, "is_polar": true, "nearest_neighbours_Å": {"Co–F": 1.96, "Y–F": 2.12, "Ba–F": 2.58}, "neighbours": {"Ba1": "10 F at 2.60 to 3.10 Å [1 more F at 3.59 Å]", "Ba2": "10 F at 2.58 to 3.02 Å [2 more F at 3.51 to 3.56 Å]", "Y": "7 F at 2.12 to 2.39 Å", "Co1 and Co2": "6 F at 1.96 to 2.31 Å", "F1": "1 Y at 2.20 Å, 1 Co at 2.31 Å and 2 Ba at 2.62 and 2.89 Å", "F2 and F8": "1 Y at 2.12 to 2.16 Å and 2 Ba at 2.60 to 2.77 Å", "F3 and F7": "2 Co at 1.99 to 2.05 Å (106 to 127° apart) and 2 Ba at 2.80 to 3.10 Å", "F4 and F5": "1 Co at 1.97 to 2.01 Å and 3 Ba at 2.77 to 3.02 Å", "F6": "1 Co at 1.96 Å and 2 Ba at 2.58 and 2.61 Å", "F9": "1 Co at 2.07 Å, 1 Y at 2.20 Å and 1 Ba at 2.64 Å", "F10": "2 Co at 2.10 and 2.15 Å, 1 Y at 2.21 Å and 1 Ba at 2.94 Å", "F11": "1 Co at 2.19 Å and 2 Y at 2.38 and 2.39 Å"}, "shortest_distances_of_other_pairs_Å": {"Co–Co": 3.22, "Y–Co": 3.35, "Ba–Co": 3.44, "Ba–Y": 3.98}, "lowest_mixture_of_other_formulas": [{"formula": "Ba4Y3F17", "space_group": "P1", "share_of_atoms": 0.5, "formation_energy_eV_per_atom": -4.39, "structure_is_from": "the Materials Project"}, {"formula": "Ba2Co3F10", "space_group": "C2/m", "share_of_atoms": 0.312, "formation_energy_eV_per_atom": -3.114, "structure_is_from": "Alexandria"}, {"formula": "CoF2", "space_group": "P4_2/mnm", "share_of_atoms": 0.188, "formation_energy_eV_per_atom": -2.363, "structure_is_from": "the Materials Project"}], "energy_above_that_mixture_meV_per_atom": 69}, "notes_on_the_results": {"notes": ["DFT reaches this structure both by itself and after a learned potential has taken the relaxation's first steps. No distortion of lower symmetry was looked for, except any that an order of spins or orbitals brings, so the crystal may be unstable against one.", "The crystal's relaxation moved far from the starting structure.", "Through its 10 F, Ba1 shares faces with 1 Ba and 1 Co, edges with 4 Ba, 1 Y and 3 Co, and corners with 2 Ba, 2 Y and 2 Co. Through its 10 F, Ba2 shares faces with 1 Ba and 1 Co, edges with 2 Ba, 1 Y and 2 Co, and corners with 4 Ba, 2 Y and 3 Co. Through its 7 F, Y shares edges with 2 Ba and 2 Co, and corners with 4 Ba, 2 Y and 2 Co. Through its 6 F, Co1 shares faces with 2 Ba, edges with 2 Ba and 1 Co, and corners with 2 Ba, 2 Y and 1 Co (Co–F–Co 127°). Through its 6 F, Co2 shares edges with 3 Ba, 2 Y and 1 Co, and corners with 3 Ba and 1 Co (Co–F–Co 127°).", "No other structure of this formula was found to lie lower.", "Its opposed Co moments are equal, as in an antiferromagnet, and it counts as ferrimagnetic only because no symmetry relates their sites.", "Occupations of the d shells' natural orbitals, out of 1 for each spin, with U = 2.3 eV on Co: Co1, majority 1.00 × 4, 0.99 and minority 1.00, 0.99, 0.11, 0.06, 0.04; Co2, majority 1.00 × 5 and minority 1.00, 0.99, 0.10, 0.07, 0.04.", "The electrons with a U may settle in several states, and this is the lowest that a search found in this cell.", "The band gap runs from the top of the valence bands at M in the spin of the negative moments to the bottom of the conduction bands at M in the other. The least direct gap within one spin lies at a point near k = (0.33, 0.33, 0.37). Here k is in the reciprocal axes of the conventional cell."]}, "run_times": {"relaxation_and_ground_state": ["The learned potential PET-OMat, first guess at the structure, which DFT may not use (48 atoms): 16 s on 4 vCPUs (AMD EPYC).", "r²SCAN+U single point, 30 runs (spin-polarised): from 13 s (48 atoms, 9 k-points, light settings) to 3.7 min (96 atoms, 36 k-points) on 16 vCPUs, summing to 32 min.", "r²SCAN+U single point (48 atoms, 12 k-points, light settings): 15 s on 4 vCPUs (AMD EPYC).", "r²SCAN+U search for the lowest filling of the orbitals, 3 runs (48 atoms, 9 k-points, spin-polarised, light settings): 2.4 to 15 min each on 16 vCPUs, summing to 22 min.", "r²SCAN+U relaxation, 2 runs (48 atoms, spin-polarised, 7 steps): 53 s (18 k-points) and 1.8 min (9 k-points) on 16 vCPUs.", "r²SCAN+U single point with band energies, 2 runs (48 atoms, 72 k-points, spin-polarised): 1.7 min (bands at 47 k-points) and 3.3 min (bands at 38 k-points) on 16 vCPUs.", "Together these used 17 vCPU-hours."]}}